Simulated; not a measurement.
{"series": "Core levels of the products of the adsorption of the compounds MMe3 on bare α-Al₂O₃(0001)", "what_changes": "the central atom M", "about": "These values are gathered from the members' own records, and the series may have further members that aren't given here. A pair of members is compared in the methods that have both. The methods disagree on it if two put it in opposite orders, each by more than any stated margin, and it's otherwise too close to tell if one is within that margin. Signs are counted likewise. A percentage is null where the mean size is within the margin. Agreement between methods doesn't show that they're right.", "quantities": [{"quantity": "shift of the named atom's line from the free molecule's, in eV", "methods_and_checks": ["Plane-wave PAW DFT in VASP 6.6.1, as the difference of total energies with and without a core hole, corrected on a surface for the hole's periodic images. Each functional takes the same structure, which r²SCAN+rVV10 in our DFT code relaxed, mostly from a learned potential's proposal. Each element's binding energies are tied to one measured line, so the functionals' agreement on their size shows little, and it's their changes between members that test them. The runs have a frozen core, and on our test molecules r²SCAN's 2p shifts of Al, Si, P and S were on average 6 to 7% larger than all-electron PySCF's, by up to 0.6 eV, and some metals' were off by as large a share or more. A small shift whose initial- and final-state parts nearly cancel can be off by a larger one. A member with unlike atoms of an element gives the sort that its note names. Unless the quantity names an element, that atom can be of another element from one member to the next, as the one that binds comes first. Outside metals each face has its own zero, its vacuum level, so a change of binding energy between faces includes that of their potentials, and spectra wouldn't show it as it stands. Members can differ in their site and coverage, and their own records have the known errors."], "members": [{"member": "AlMe3", "note": "2p3/2 of Al in CH3Al, bonded to C, and to 3 O of the surface; counted from free AlMe3's Al bonded to 3 C; its sort is unchecked against measurements", "r²SCAN": -0.47, "HSE06": -0.5, "PBEsol": -0.58}, {"member": "GaMe3", "note": "2p3/2 of Ga in CH3Ga, bonded to C, and to 3 O of the surface; counted from free GaMe3's Ga bonded to 3 C; its sort is unchecked against measurements", "r²SCAN": -0.24, "HSE06": -0.18, "PBEsol": -0.31}, {"member": "InMe3", "note": "3d5/2 of In in CH3In, bonded to C, and to 3 O of the surface; counted from free InMe3's In bonded to 3 C; its sort is unchecked against measurements", "r²SCAN": -0.2, "HSE06": -0.18, "PBEsol": -0.33}], "agreement": {"margin": 0.1, "all methods": {"on_each_member's_sign": {"agree": 3, "disagree": 0}, "on_each_pair's_order": {"agree": 2, "disagree": 0, "too_close_to_tell": 1}}, "HSE06 against r²SCAN": {"on_each_member's_sign": {"agree": 3, "disagree": 0}, "on_each_pair's_order": {"agree": 2, "disagree": 0, "too_close_to_tell": 1}, "mean_difference": 0.0167, "mean_absolute_difference_as_percent_of_the_mean_size": 12.1, "mean_absolute_difference_in_changes_between_members_as_percent_of_their_mean_size": 33.3}, "PBEsol against r²SCAN": {"on_each_member's_sign": {"agree": 3, "disagree": 0}, "on_each_pair's_order": {"agree": 2, "disagree": 0, "too_close_to_tell": 1}, "mean_difference": -0.103, "mean_absolute_difference_as_percent_of_the_mean_size": 34.1, "mean_absolute_difference_in_changes_between_members_as_percent_of_their_mean_size": 22.2}}}, {"quantity": "C 1s binding energy from the clean face's vacuum level, in eV", "methods_and_checks": ["Plane-wave PAW DFT in VASP 6.6.1, as the difference of total energies with and without a core hole, corrected on a surface for the hole's periodic images. Each functional takes the same structure, which r²SCAN+rVV10 in our DFT code relaxed, mostly from a learned potential's proposal. Each element's binding energies are tied to one measured line, so the functionals' agreement on their size shows little, and it's their changes between members that test them. The runs have a frozen core, and on our test molecules r²SCAN's 2p shifts of Al, Si, P and S were on average 6 to 7% larger than all-electron PySCF's, by up to 0.6 eV, and some metals' were off by as large a share or more. A small shift whose initial- and final-state parts nearly cancel can be off by a larger one. A member with unlike atoms of an element gives the sort that its note names. Unless the quantity names an element, that atom can be of another element from one member to the next, as the one that binds comes first. Outside metals each face has its own zero, its vacuum level, so a change of binding energy between faces includes that of their potentials, and spectra wouldn't show it as it stands. Members can differ in their site and coverage, and their own records have the known errors."], "members": [{"member": "AlMe3", "note": "1s of C in CH3, bonded to 3 H, and to Al of the surface; its sort is unchecked against measurements", "r²SCAN": 287.63, "HSE06": 287.65, "PBEsol": 287.79}, {"member": "GaMe3", "note": "1s of C in CH3, bonded to 3 H, and to Al of the surface; its sort is unchecked against measurements", "r²SCAN": 287.83, "HSE06": 287.85, "PBEsol": 287.97}, {"member": "InMe3", "note": "1s of C in CH3, bonded to 3 H, and to Al of the surface; its sort is unchecked against measurements", "r²SCAN": 288.28, "HSE06": 288.31, "PBEsol": 288.4}], "agreement": {"margin": 0.1, "all methods": {"on_each_member's_sign": {"agree": 3, "disagree": 0}, "on_each_pair's_order": {"agree": 3, "disagree": 0}}, "HSE06 against r²SCAN": {"on_each_member's_sign": {"agree": 3, "disagree": 0}, "on_each_pair's_order": {"agree": 3, "disagree": 0}, "mean_difference": 0.0233, "mean_absolute_difference_as_percent_of_the_mean_size": 0.0, "mean_absolute_difference_in_changes_between_members_as_percent_of_their_mean_size": 1.5}, "PBEsol against r²SCAN": {"on_each_member's_sign": {"agree": 3, "disagree": 0}, "on_each_pair's_order": {"agree": 3, "disagree": 0}, "mean_difference": 0.14, "mean_absolute_difference_as_percent_of_the_mean_size": 0.0, "mean_absolute_difference_in_changes_between_members_as_percent_of_their_mean_size": 6.2}}}, {"quantity": "shift from the substrate's own line, of a surface atom that the species has changed, in eV", "methods_and_checks": ["Plane-wave PAW DFT in VASP 6.6.1, as the difference of total energies with and without a core hole, corrected on a surface for the hole's periodic images. Each functional takes the same structure, which r²SCAN+rVV10 in our DFT code relaxed, mostly from a learned potential's proposal. Each element's binding energies are tied to one measured line, so the functionals' agreement on their size shows little, and it's their changes between members that test them. The runs have a frozen core, and on our test molecules r²SCAN's 2p shifts of Al, Si, P and S were on average 6 to 7% larger than all-electron PySCF's, by up to 0.6 eV, and some metals' were off by as large a share or more. A small shift whose initial- and final-state parts nearly cancel can be off by a larger one. A member with unlike atoms of an element gives the sort that its note names. Unless the quantity names an element, that atom can be of another element from one member to the next, as the one that binds comes first. Outside metals each face has its own zero, its vacuum level, so a change of binding energy between faces includes that of their potentials, and spectra wouldn't show it as it stands. Members can differ in their site and coverage, and their own records have the known errors."], "members": [{"member": "AlMe3", "note": "1s of surface O bonded to 3 Al, and to Al of the species; its sort is unchecked against measurements", "r²SCAN": 0.76, "HSE06": 0.77, "PBEsol": 0.72}, {"member": "GaMe3", "note": "1s of surface O bonded to 3 Al, and to Ga of the species; its sort is unchecked against measurements", "r²SCAN": 0.63, "HSE06": 0.66, "PBEsol": 0.61}, {"member": "InMe3", "note": "1s of surface O bonded to 3 Al, and to In of the species; its sort is unchecked against measurements", "r²SCAN": 0.5, "HSE06": 0.54, "PBEsol": 0.49}], "agreement": {"margin": 0.1, "all methods": {"on_each_member's_sign": {"agree": 3, "disagree": 0}, "on_each_pair's_order": {"agree": 3, "disagree": 0}}, "HSE06 against r²SCAN": {"on_each_member's_sign": {"agree": 3, "disagree": 0}, "on_each_pair's_order": {"agree": 3, "disagree": 0}, "mean_difference": 0.0267, "mean_absolute_difference_as_percent_of_the_mean_size": 4.2, "mean_absolute_difference_in_changes_between_members_as_percent_of_their_mean_size": 11.5}, "PBEsol against r²SCAN": {"on_each_member's_sign": {"agree": 3, "disagree": 0}, "on_each_pair's_order": {"agree": 3, "disagree": 0}, "mean_difference": -0.0233, "mean_absolute_difference_as_percent_of_the_mean_size": 3.7, "mean_absolute_difference_in_changes_between_members_as_percent_of_their_mean_size": 11.5}}}]}